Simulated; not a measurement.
{"formula": "Ti2Nb3Zn3", "space_group": "Pmmm", "property": "relaxed structure and formation energy", "method": {"name": "r²SCAN", "program": "dft", "known_error": "On alloys and other crystals with few anions or none in our tests, it missed measured formation enthalpies by 0.05 eV per atom and volumes by 1.5% on average. Its competing phases and elements may have used any of our builds. Put on one zero, their energies agreed within 0.13 meV per atom in nine of ten, but about one magnetic run in fifty ended in another state."}, "notes": ["A learned potential took the relaxation's first steps, and DFT finished it. No distortion of lower symmetry was looked for, except any that an order of spins or orbitals brings, so the crystal may be unstable against one.", "The hull is built from a list of measured and predicted phases of these elements, in the same method. Most of those were relaxed by a learned potential and then loosely by DFT, which in a few left the potential's cell as it was.", "In our tests the cohesive energies of 22 transition metals missed by 0.4 eV per atom on average, and a compound carries its elements' errors in proportion.", "The states at the Fermi level are averaged over about 0.1 eV.", "A label such as Nb1 counts that element's sites, in the structure's order.", "The formation energy is relative to ω-Ti (lower in r²SCAN than its usual form), bcc Nb and hcp Zn.", "Our list of phases has no other structure of this formula, so none was compared."], "caution": "Some of these results are doubtful; see the notes after them.", "structure": {"cell": {"a": 3.871, "b": 4.11, "c": 8.111}, "sites": [["Ti", "2q", 0, 0, 0.2546], ["Nb", "1e", 0, 0.5, 0], ["Nb", "2t", 0.5, 0.5, 0.2573], ["Zn", "1b", 0.5, 0, 0], ["Zn", "1d", 0.5, 0, 0.5], ["Zn", "1g", 0, 0.5, 0.5]], "relaxed_in": "r²SCAN", "before_relaxation": {"source": "a calculated one from the Alexandria database", "space_group": "Pmmm", "cell": {"a": 3.875, "b": 4.134, "c": 8.208}, "sites": [["Ti", "2q", 0, 0, 0.2527], ["Nb", "1e", 0, 0.5, 0], ["Nb", "2t", 0.5, 0.5, 0.2558], ["Zn", "1b", 0.5, 0, 0], ["Zn", "1d", 0.5, 0, 0.5], ["Zn", "1g", 0, 0.5, 0.5]]}}, "values": {"formation_energy_eV_per_atom": -0.118, "energy_above_hull_meV_per_atom": 61, "cohesive_energy_eV_per_atom": 4.25, "band_gap_eV": 0.0, "states_at_fermi_level_per_eV_per_atom": 0.65, "unenhanced_sommerfeld_coefficient_mJ_per_K2_per_mol_of_atoms": 1.52, "density_g_per_cm3": 7.34, "volume_Å3_per_atom": 16.13, "magnetic_order": "antiferromagnetic", "kind_of_order_is_decided_in_this_method": false, "net_moment_μB_per_formula_unit": 0.0, "dimensions_of_bonding": 3, "is_polar": false, "nearest_neighbours_Å": {"Nb–Zn": 2.76, "Ti–Zn": 2.78}, "neighbours": {"Ti": "6 Zn (2 at 2.78, 2 at 2.83 and 2 at 2.86 Å) and 6 Nb (4 at 2.82 and 2 at 2.91 Å) [cuboctahedron]", "Nb1": "4 Zn at 2.82 Å, 4 Nb at 2.85 Å and 4 Ti at 2.91 Å [cuboctahedron]", "Nb2": "6 Zn (2 at 2.76, 2 at 2.85 and 2 at 2.93 Å), 4 Ti at 2.82 Å and 2 Nb at 2.85 Å [cuboctahedron]", "Zn1": "8 Nb (4 at 2.82 and 4 at 2.93 Å) and 4 Ti at 2.83 Å [cuboctahedron]", "Zn2": "4 Ti at 2.78 Å, 4 Zn at 2.82 Å and 4 Nb at 2.85 Å [cuboctahedron]", "Zn3": "4 Nb at 2.76 Å, 4 Zn at 2.82 Å and 4 Ti at 2.86 Å [cuboctahedron]"}, "shortest_distances_of_other_pairs_Å": {"Ti–Ti": 3.87}, "lowest_mixture_of_other_formulas": [{"formula": "TiZn", "space_group": "P4/mmm", "share_of_atoms": 0.5, "formation_energy_eV_per_atom": -0.263, "structure_is_by_analogy": true}, {"formula": "Nb", "share_of_atoms": 0.268}, {"formula": "Nb6Zn7", "space_group": "R-3m", "share_of_atoms": 0.232, "formation_energy_eV_per_atom": -0.204, "structure_is_from": "the Materials Project"}], "energy_above_that_mixture_meV_per_atom": 61}, "notes_on_the_results": {"notes": ["The magnetic order is undecided, since the lowest states are too close to rank with confidence. Only some starts reach its moments, and DFT often gives such a metal moments that the real one lacks, so this one's may not be real."]}, "run_times": {"relaxation_and_ground_state": ["The learned potential PET-MAD, first guess at the structure, which DFT may not use (8 atoms): 12 s on 4 vCPUs (AMD EPYC).", "r²SCAN single point, 13 runs (8 atoms): from 9 s (320 k-points, light settings) to 22 s (700 k-points) on 4 vCPUs, summing to 3.0 min.", "r²SCAN single point, 15 runs (16 atoms, spin-polarised): from 10 s (140 k-points, light settings) to 31 s (350 k-points) on 16 vCPUs (AMD EPYC), summing to 4.0 min.", "r²SCAN relaxation, 4 runs: from 11 s (8 atoms, 294 k-points, 6 steps) to 62 s (16 atoms, 350 k-points, spin-polarised, 5 steps) on 16 vCPUs (AMD EPYC), summing to 1.7 min.", "r²SCAN single point with band energies (16 atoms, 350 k-points, bands at 170 k-points, spin-polarised): 50 s on 16 vCPUs (AMD EPYC).", "Together these used 1.9 vCPU-hours."]}}